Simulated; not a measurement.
{"series": "Capture at the levels of Cd_Ge in rutile GeO₂", "what_changes": "the charge", "about": "These values are gathered from the members' own records, and the series may have further members that aren't given here. A pair of members is compared in the methods that have both. The methods disagree on it if two put it in opposite orders, each by more than any stated margin, and it's otherwise too close to tell if one is within that margin. Signs are counted likewise. A percentage is null where the mean size is within the margin. Agreement between methods doesn't show that they're right.", "quantities": [{"quantity": "the level above the valence band, in eV", "methods_and_checks": ["DFT, in supercells of 120 to 224 sites, with the screened hybrid HSE06, r²SCAN with 1/ε∞ of exact exchange (DD-r²SCAN), the middle-range hybrid HISS and plain r²SCAN. Each has its own band edges and its own curves, along the line between the two charges' minima. A small v is a vacancy. HSE06's levels passed their lab check, missing 55 measured ones, mostly in Si, Ge and GaN, by 0.13 eV on average (10% of the gap), while HISS's and r²SCAN's failed it. HSE06's differences within a host missed by 0.14 eV, nearly their own mean size, its only three in oxides were about 0.4 eV too shallow, and no gate oxide or silicon nitride was checked."], "members": [{"member": "(0/-1)", "HSE06": 0.72, "DD-r²SCAN": 1.21, "HISS": 1.07, "r²SCAN": 0.18}, {"member": "(-1/-2)", "HSE06": 1.43, "DD-r²SCAN": 1.88, "HISS": 1.74, "r²SCAN": 0.91}], "agreement": {"margin": 0.03, "all methods": {"on_each_member's_sign": {"disagree": 0}, "on_each_pair's_order": {"disagree": 0}}, "DD-r²SCAN against HSE06": {"on_each_member's_sign": {"disagree": 0}, "on_each_pair's_order": {"disagree": 0}, "mean_difference": 0.47, "mean_absolute_difference_as_percent_of_the_mean_size": 43.7, "mean_absolute_difference_in_changes_between_members_as_percent_of_their_mean_size": 5.6}, "HISS against HSE06": {"on_each_member's_sign": {"disagree": 0}, "on_each_pair's_order": {"disagree": 0}, "mean_difference": 0.33, "mean_absolute_difference_as_percent_of_the_mean_size": 30.7, "mean_absolute_difference_in_changes_between_members_as_percent_of_their_mean_size": 5.6}, "r²SCAN against HSE06": {"on_each_member's_sign": {"disagree": 0}, "on_each_pair's_order": {"disagree": 0}, "mean_difference": -0.53, "mean_absolute_difference_as_percent_of_the_mean_size": 49.3, "mean_absolute_difference_in_changes_between_members_as_percent_of_their_mean_size": 2.8}}}, {"quantity": "the mean of the two charges' relaxation energies, in eV", "methods_and_checks": ["DFT, in supercells of 120 to 224 sites, with the screened hybrid HSE06, r²SCAN with 1/ε∞ of exact exchange (DD-r²SCAN), the middle-range hybrid HISS and plain r²SCAN. Each has its own band edges and its own curves, along the line between the two charges' minima. A small v is a vacancy. These missed their lab check: 20 in HSE06, mostly in GaN, were too large by 0.17 eV on average (53% of their mean), as an offset and not a factor, though changes within a host were good to 28%."], "members": [{"member": "(0/-1)", "note": "r²SCAN's rests on an extended curve.", "HSE06": 0.7, "DD-r²SCAN": 0.74, "HISS": 0.77, "r²SCAN": 0.56}, {"member": "(-1/-2)", "HSE06": 0.75, "DD-r²SCAN": 0.79, "HISS": 0.84, "r²SCAN": 0.67}], "agreement": {"margin": 0.03, "all methods": {"on_each_member's_sign": {"disagree": 0}, "on_each_pair's_order": {"disagree": 0}}, "DD-r²SCAN against HSE06": {"on_each_member's_sign": {"disagree": 0}, "on_each_pair's_order": {"disagree": 0}, "mean_difference": 0.04, "mean_absolute_difference_as_percent_of_the_mean_size": 5.5, "mean_absolute_difference_in_changes_between_members_as_percent_of_their_mean_size": 0.0}, "HISS against HSE06": {"on_each_member's_sign": {"disagree": 0}, "on_each_pair's_order": {"disagree": 0}, "mean_difference": 0.08, "mean_absolute_difference_as_percent_of_the_mean_size": 11.0, "mean_absolute_difference_in_changes_between_members_as_percent_of_their_mean_size": 40.0}, "r²SCAN against HSE06": {"on_each_member's_sign": {"disagree": 0}, "on_each_pair's_order": {"disagree": 0}, "mean_difference": -0.11, "mean_absolute_difference_as_percent_of_the_mean_size": 15.2, "mean_absolute_difference_in_changes_between_members_as_percent_of_their_mean_size": 120.0}}}, {"quantity": "the classical barrier to capturing an electron, in eV, where the level is in the gap and the curves give one under 2.5", "methods_and_checks": ["DFT, in supercells of 120 to 224 sites, with the screened hybrid HSE06, r²SCAN with 1/ε∞ of exact exchange (DD-r²SCAN), the middle-range hybrid HISS and plain r²SCAN. Each has its own band edges and its own curves, along the line between the two charges' minima. A small v is a vacancy. These missed their lab check: half of 16 in HSE06 were 0.12 to 2.3 eV where the measured activation energy is under 0.09, so a high one doesn't show that the real capture is slow."], "members": [{"member": "(0/-1)", "note": "HSE06's and r²SCAN's rest on an extended curve."}, {"member": "(-1/-2)"}]}, {"quantity": "the classical barrier to capturing a hole, in eV, where the level is in the gap and the curves give one under 2.5", "methods_and_checks": ["DFT, in supercells of 120 to 224 sites, with the screened hybrid HSE06, r²SCAN with 1/ε∞ of exact exchange (DD-r²SCAN), the middle-range hybrid HISS and plain r²SCAN. Each has its own band edges and its own curves, along the line between the two charges' minima. A small v is a vacancy. These missed their lab check: half of 16 in HSE06 were 0.12 to 2.3 eV where the measured activation energy is under 0.09, so a high one doesn't show that the real capture is slow."], "members": [{"member": "(0/-1)", "note": "HSE06's and r²SCAN's rest on an extended curve.", "HSE06": 0.0, "DD-r²SCAN": 0.09, "HISS": 0.04, "r²SCAN": 0.06}, {"member": "(-1/-2)", "note": "DD-r²SCAN's, HISS's and r²SCAN's rest on an extended curve.", "r²SCAN": 0.03}]}]}